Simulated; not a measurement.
{"formula": "Bi2ZnB2O7", "space_group": "Pba2", "property": "the elastic constants, and the bulk, shear and Young's moduli", "method": {"name": "small strains, starting from the crystal as relaxed in LAK", "program": "VASP 6.6.1", "run_in": "LAK", "as_run": ["VASP strained the relaxed crystal, in LAK."], "in_general": "The cell is strained slightly along each independent direction, its atoms are relaxed, and the elastic constants are read from the stresses, in the ground state's own method and magnetic order. The moduli are Hill's means for a dense polycrystal at 0 K. They say how a perfect crystal gives at first, and nothing of when it yields or breaks. Our DFT code, VASP or ABINIT gives the forces and stresses, and our own scripts fit the constants to them. Outside our DFT code they also relax the atoms, and they correct VASP's stress for its cutoff."}, "notes": ["VASP strained the relaxed crystal, in LAK."], "values": {"bulk_modulus_in_GPa": 102, "shear_modulus_in_GPa": 50, "Young's_modulus_in_GPa": 129}, "structure": {"cell": {"a": 10.951, "b": 11.14, "c": 4.947}, "sites": [["Bi", "4c", 0.0161, 0.189, 0], ["Bi", "4c", 0.1811, 0.5323, 0.0024], ["Zn", "4c", 0.2414, 0.2597, 0.5106], ["B", "4c", 0.0142, 0.6262, 0.4581], ["B", "4c", 0.1148, 0.9785, 0.4965], ["O", "2a", 0, 0, 0.619], ["O", "2b", 0, 0.5, 0.3677], ["O", "4c", 0.0198, 0.6407, 0.7511], ["O", "4c", 0.0864, 0.3001, 0.3322], ["O", "4c", 0.1296, 0.6707, 0.3168], ["O", "4c", 0.1351, 0.0214, 0.2444], ["O", "4c", 0.1943, 0.9136, 0.6458], ["O", "4c", 0.2004, 0.1748, 0.8447]], "relaxed_in": "LAK", "starting_structure": "a measured one from the Crystallography Open Database"}, "notes_on_the_results": {"notes": ["Elastic constants in GPa (atoms relaxed under strains of about 1%, x along a and y in the plane of a and b): C₁₁ = 177, C₁₂ = 64.9, C₁₃ = 72.7, C₂₂ = 134, C₂₃ = 84.2, C₃₃ = 176, C₄₄ = 59.4, C₅₅ = 56.1, C₆₆ = 51.2.", "A polycrystal, by Hill's mean: bulk modulus 102 GPa, shear modulus 50.0 GPa, Young's modulus 129 GPa, Poisson's ratio 0.29."]}, "run_times": {"this_calculation": ["The learned potential PET-OMat, finite-difference Hessian to precondition DFT's relaxation, 7 runs (48 atoms): 23 to 35 s each on 4 vCPUs (AMD EPYC), summing to 3.8 min.", "VASP, LAK relaxation in a fixed cell for the elastic constants, 6 runs (48 atoms, 32 k-points): from 59 min (7 steps) to 2.6 h (21 steps) on 32 vCPUs, summing to 9.0 h.", "VASP, LAK relaxation in a fixed cell for the elastic constants (48 atoms, 32 k-points, 5 steps): 71 min on 16 vCPUs (AMD EPYC).", "Together these used 308 vCPU-hours."]}}